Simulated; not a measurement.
{"formula": "Mn3AsN", "space_group": "I4/mcm", "property": "electric field gradients and quadrupole couplings", "method": {"name": "r²SCAN", "program": "dft", "known_error": "In our tests on 74 crystals, none a known magnet or with a U, 83 quadrupole couplings lay typically 10% from the measured ones, but small ones can be far off, and in four salts with nearly degenerate d orbitals Fe's Mössbauer splittings were mostly 1.6 to 3 times too large."}, "notes": ["The gradients are for atoms at rest. Vzz is the tensor's principal value of largest size. A coupling is the size of eQVzz/h, for the isotope's tabulated quadrupole moment Q (Stone, IAEA, INDC(NDS)-0833, 2021). A site's number counts its element's sites in the structure's order.", "The remaining notes are on the crystal's structure and ground state.", "r²SCAN can give a metal moments that are too large, or that the real one lacks, and can choose the wrong order.", "r²SCAN's large moments on Mn made several metals' volumes over 5% too large in our tests."], "caution": "Some of these results are doubtful; see the notes after them.", "values": {"sites": {"Mn1": {"Vzz_1e21_V_per_m2": -9.24, "asymmetry": 0.1, "isotope": "55Mn", "quadrupole_coupling_size_MHz": 73.7, "highest_NQR_line_MHz": 22.1}, "Mn2": {"Vzz_1e21_V_per_m2": -8.21, "asymmetry": 0.09, "isotope": "55Mn", "quadrupole_coupling_size_MHz": 65.5, "highest_NQR_line_MHz": 19.6}, "As": {"Vzz_1e21_V_per_m2": 1.94, "asymmetry": 0.73, "Vzz_axis": "at right angles to c (towards a neighbouring Mn)", "isotope": "75As", "quadrupole_coupling_size_MHz": 14.6, "highest_NQR_line_MHz": 7.92}, "N": {"Vzz_1e21_V_per_m2": 0.63, "asymmetry": 0.46, "isotope": "14N", "quadrupole_coupling_size_MHz": 0.311, "highest_NQR_line_MHz": 0.269}}}, "structure": {"cell": {"a": 5.739, "c": 8.324}, "sites": [["Mn", "4a", 0, 0, 0.25], ["Mn", "8h", 0.191, 0.691, 0], ["As", "4b", 0, 0.5, 0.25], ["N", "4c", 0, 0, 0]], "relaxed_in": "r²SCAN", "starting_structure": "a calculated one from the Alexandria database"}, "ground_state": {"method": "r²SCAN", "program": "dft", "energy_above_hull_meV_per_atom": 29, "magnetic_order": "antiferromagnetic"}, "notes_on_the_results": {"notes": ["By Löwdin's projections, As's p orbital along the axis of Vzz holds 1.45 electrons, and the two across it 1.46 each on average. These counts move charge from anions to cations, so they compare only between sites with like neighbours, and to about 0.03 electron. In our tests an imbalance of under 0.2 electron followed the gradient poorly.", "At Mn1, Mn2 and N, a coarser mesh of k-points may change the gradient by up to a quarter, or by 0.04 × 10²¹ V/m² where it is small.", "The gradients are those of the magnetic state, whose order, uneven filling of the orbitals or slight distortion can give a site a gradient or an asymmetry that the structure's symmetry forbids. Where it makes a site's atoms differ, the largest is given. Vzz runs from −8.21 to −6.54 at Mn2 and from −0.49 to +0.63 at N. An NQR line leaves out the hyperfine field of that order, which would split it.", "The remaining notes are on the crystal's structure and ground state.", "In its magnetic order, a distortion strains the crystal by up to 1.4% and shifts atoms by up to 0.06 Å, which is averaged out in the structure that is given.", "The ground state's bands, in r²SCAN, touch or overlap only slightly, and that functional can close a real gap."]}, "run_times": {"this_property": ["r²SCAN single point with electric field gradients, 2 runs (20 atoms, spin-polarised): 1.7 min (360 k-points) and 2.8 min (720 k-points) on 16 vCPUs (AMD EPYC).", "r²SCAN single point (20 atoms, 360 k-points, spin-polarised): 2.2 min on 16 vCPUs (AMD EPYC).", "Together these used 1.8 vCPU-hours."]}}